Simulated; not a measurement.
{"material": "amorphous SiO₂/largely crystalline HfO₂ with an oxide layer of 50% Al and 50% Ga", "family": "dipole layers between amorphous silica and largely crystalline hafnia", "design": {"dopant": "Ga", "codopant": "Al", "share": 50}, "added_cations_1e14_per_cm2": {"Al": 3.63, "Ga": 3.63}, "method": "Learned potentials made this structure. NEP89 quenched the two films, and PET-MAD relaxed them, and then, with every mass set to 25 u, melted the middle of the stack at 5000 K, held it at 3200 K for 4.5 ps, cooled it to 1400 K in 9 ps and then to 100 K, and relaxed it. r²SCAN at 500 eV (PAW, Γ point, dipole correction) then relaxed it for up to 12 steps, towards 0.12 eV/Å. Atoms tagged 0 stayed where the potentials put them, and those tagged 2 moved as one body. The undoped stacks' and crystalline oxides' values were calculated beforehand in the DFT code, with the same PAW files. A threshold shift is the vacuum step of a blank, which is the same stack with a layer of HfO₂, less this stack's.", "check_against_measurements": "This method missed its check: for six elements, differences between mean shifts were 0.32 V off, where 0.25 was allowed and predicting no change gives 0.44. That supports a large change's direction, and not its size. The other quantities are unchecked. Measured with Al alone, in other stacks: +40 mV for each 10¹⁴/cm² (Suarez-Segovia et al., IEEE Electron Device Letters), and +0.12 V for 0.56 nm of its oxide (Zheng et al., IEEE Transactions on Electron Devices, 2022). No measured shift was compared for Ga.", "limits": "There is no silicon channel, gate metal or fixed charge, and the layer was put at the interface by hand. The potentials have no explicit long-range electrostatics. PET-MAD's energies favour large dipoles more than r²SCAN's do, so it probably exaggerates differences between layers. The slab's free faces can set its gap. The melt's height is fixed by an assumed volume for each oxide, which the added thickness mostly repeats.", "note": "This is one small glass. Its step scatters from glass to glass by 0.6 to 1.2 V, depending on the layer, so only the mean of many is a prediction. A state's shares are as the DFT code divides it among the atoms, and another division would give other shares.", "zero_of_the_shifts": "The blank only adds HfO₂ to HfO₂, which should shift nothing, yet its vacuum step lies 0.26 ± 0.05 V from that of the stack with no layer, for an unknown cause. So the zero of these shifts is unsure by about that much, and those from the blank were mostly more negative than the measured ones.", "threshold_shift_of_all_cells_V": {"mean": 0.173, "standard_error": 0.076, "cells": 128, "mean_from_the_stack_with_no_layer": 0.437}, "r2SCAN": {"vacuum_step_hafnia_less_silica_eV": -1.326, "slab_gap_eV": 3.966, "highest_filled_state_shares": {"O": 0.94, "Si": 0.03, "Hf": 0.0, "Ga": 0.01, "Al": 0.01}, "lowest_empty_state_shares": {"O": 0.52, "Si": 0.03, "Hf": 0.29, "Ga": 0.16, "Al": 0.01}, "threshold_shift_V": 0.36, "largest_force_left_eV_per_angstrom": 0.08, "dopants": {"Al": {"effective_coordination_number": 4.04, "oxygen_bond_angstrom": 1.78, "share_of_its_oxygens_on_Si": 0.4, "share_of_its_oxygens_on_Hf": 0.67}, "Ga": {"effective_coordination_number": 4.29, "oxygen_bond_angstrom": 1.885, "share_of_its_oxygens_on_Si": 0.47, "share_of_its_oxygens_on_Hf": 0.59}}, "Si_O_Si_bridges": 40, "oxygens_on_one_Si": 16, "O_O_bonds": 0}, "HSE06_on_that_structure": {"vacuum_step_hafnia_less_silica_eV": -1.427, "slab_gap_eV": 5.124}, "structure_from_the_learned_potentials": {"cell_angstrom": [10.5, 10.5, 28.0], "elements": "O Si Si Si O O O Si O O O O O O O Si O O Si Si O O Si O O Si O O Si O Si O Si O Si O O O Si O O O O O Si Si O O O Si O O O O Si O O Si O O O O O Si O Si O Si Si Si O O O O Hf O O O Hf Hf O Hf O Hf Hf O O Hf O O O O Hf O O O O Hf Hf O O O Hf O O Hf O O O O Hf O Hf Hf O O Hf Hf Hf O O O O O O O O O Hf O O Hf Hf Hf Hf O O O O Hf O O O O O O Ga O O O Al Ga Ga O Al Al O O Al O O O Ga O", "tags": "00010101100101010011101101110001011110000001000010010101011110101100010112121211111222221212111212222222112122211212121121221211112122121122211111111111111111111111", "positions_angstrom": [[7.743, 0.365, 5.4], [9.655, 6.299, 8.019], [7.18, 1.645, 6.275], [8.584, 5.988, 11.114], [1.966, 5.513, 5.602], [2.92, 3.985, 9.535], [10.245, 7.582, 7.234], [2.825, 9.486, 10.074], [2.192, 0.474, 10.67], [6.762, 8.245, 5.206], [7.498, 1.3, 7.853], [10.082, 0.713, 10.719], [8.402, 5.485, 7.368], [1.031, 0.814, 13.013], [0.429, 5.288, 7.94], [10.105, 0.354, 12.311], [3.124, 0.401, 6.627], [3.268, 7.054, 7.364], [8.878, 8.35, 13.25], [2.191, 3.891, 10.957], [9.358, 4.818, 11.981], [9.973, 4.476, 5.649], [5.622, 6.561, 10.927], [4.52, 6.268, 12.049], [5.882, 6.712, 7.193], [6.225, 10.006, 13.948], [6.988, 5.656, 10.877], [7.025, 10.183, 9.997], [1.796, 0.036, 7.496], [5.55, 1.588, 6.076], [4.544, 6.226, 7.951], [8.534, 7.21, 12.194], [3.195, 3.532, 8.043], [9.244, 6.417, 9.641], [9.982, 4.727, 13.537], [0.087, 3.279, 14.016], [9.139, 0.978, 13.443], [1.057, 1.199, 8.391], [6.973, 10.341, 8.402], [4.412, 6.795, 5.066], [4.245, 4.676, 7.569], [9.366, 8.758, 5.214], [4.045, 2.17, 8.152], [6.234, 0.63, 15.177], [7.913, 9.271, 5.795], [8.308, 4.665, 5.971], [7.144, 5.593, 5.167], [2.264, 9.379, 8.542], [3.086, 3.041, 12.032], [2.872, 6.86, 5.787], [5.365, 10.351, 8.044], [4.828, 6.491, 9.503], [7.734, 9.245, 7.444], [2.363, 8.139, 10.716], [6.051, 6.814, 5.581], [0.94, 2.862, 10.579], [7.751, 3.126, 5.945], [5.852, 9.642, 11.005], [7.602, 9.156, 13.842], [4.371, 9.844, 10.403], [5.923, 10.468, 12.416], [1.903, 3.441, 7.031], [7.383, 7.261, 15.761], [0.908, 4.65, 6.508], [1.84, 5.366, 11.408], [4.581, 4.791, 15.61], [0.64, 10.018, 6.525], [0.274, 8.526, 6.034], [4.538, 0.976, 7.194], [0.896, 1.364, 10.008], [1.712, 7.989, 5.396], [9.926, 9.259, 12.422], [0.743, 5.716, 13.698], [2.105, 5.73, 21.112], [10.003, 2.306, 18.762], [10.078, 2.235, 20.906], [8.103, 9.271, 17.417], [2.106, 9.23, 21.115], [4.814, 2.098, 18.757], [4.372, 5.728, 18.9], [5.041, 8.935, 14.453], [9.59, 5.762, 18.788], [0.595, 7.383, 19.304], [3.572, 9.229, 22.513], [6.236, 0.486, 21.411], [7.351, 2.237, 21.113], [4.824, 5.735, 20.929], [6.236, 7.484, 21.411], [0.897, 2.244, 17.151], [4.867, 0.483, 22.885], [3.498, 3.69, 18.959], [7.682, 3.986, 22.93], [9.62, 9.3, 18.862], [4.719, 6.266, 15.01], [3.358, 7.648, 19.017], [7.349, 9.236, 21.116], [2.253, 8.124, 13.327], [3.572, 2.229, 22.513], [8.828, 2.234, 22.494], [10.121, 7.485, 22.86], [7.68, 0.487, 22.928], [10.077, 5.734, 20.906], [3.571, 5.729, 22.511], [4.823, 9.235, 20.93], [8.609, 7.541, 19.147], [1.971, 0.435, 17.58], [2.424, 7.479, 22.929], [8.71, 0.723, 18.879], [2.424, 3.979, 22.929], [4.867, 7.481, 22.886], [0.992, 0.48, 21.394], [5.326, 3.53, 14.907], [1.762, 7.577, 17.668], [0.992, 3.979, 21.391], [6.411, 2.451, 17.45], [2.423, 0.479, 22.934], [2.907, 9.363, 14.873], [8.828, 5.733, 22.493], [2.234, 3.793, 17.456], [5.943, 4.076, 19.367], [10.122, 3.981, 22.862], [9.022, 1.504, 16.327], [10.119, 0.484, 22.861], [4.867, 3.983, 22.887], [5.885, 7.346, 19.27], [4.824, 2.236, 20.93], [6.023, 0.336, 18.996], [5.283, 5.0, 17.154], [4.621, 9.175, 18.706], [3.225, 9.364, 16.969], [2.106, 2.228, 21.115], [10.418, 1.564, 14.879], [0.991, 7.48, 21.391], [8.828, 9.234, 22.493], [7.483, 0.671, 17.219], [7.351, 5.735, 21.114], [10.293, 6.385, 16.976], [0.679, 4.067, 19.098], [7.682, 7.484, 22.928], [6.236, 3.985, 21.412], [10.077, 9.234, 20.906], [3.68, 1.898, 16.901], [0.771, 0.628, 19.278], [5.565, 8.401, 17.071], [6.146, 8.087, 11.187], [7.814, 5.723, 17.622], [2.795, 6.838, 11.894], [1.506, 0.247, 15.478], [2.579, 5.733, 17.817], [0.622, 9.331, 17.563], [8.93, 6.446, 15.721], [2.703, 1.406, 12.561], [7.198, 7.572, 17.802], [3.693, 0.787, 14.003], [6.968, 4.153, 17.911], [0.971, 7.275, 14.261], [8.635, 3.74, 18.612], [9.745, 7.774, 14.537], [5.711, 7.588, 15.476], [3.03, 4.296, 15.734], [8.864, 5.108, 14.64], [3.483, 0.451, 18.986], [4.7, 1.878, 15.244], [1.868, 7.742, 15.664]]}, "structure_after_r2SCAN": {"cell_angstrom": [10.5, 10.5, 28.0], "elements": "O Si Si Si O O O Si O O O O O O O Si O O Si Si O O Si O O Si O O Si O Si O Si O Si O O O Si O O O O O Si Si O O O Si O O O O Si O O Si O O O O O Si O Si O Si Si Si O O O O Hf O O O Hf Hf O Hf O Hf Hf O O Hf O O O O Hf O O O O Hf Hf O O O Hf O O Hf O O O O Hf O Hf Hf O O Hf Hf Hf O O O O O O O O O Hf O O Hf Hf Hf Hf O O O O Hf O O O O O O Ga O O O Al Ga Ga O Al Al O O Al O O O Ga O", "tags": "00010101100101010011101101110001011110000001000010010101011110101100010112121211111222221212111212222222112122211212121121221211112122121122211111111111111111111111", "positions_angstrom": [[7.743, 0.365, 5.4], [9.655, 6.299, 8.019], [7.18, 1.645, 6.275], [8.481, 5.828, 11.009], [1.966, 5.513, 5.602], [2.882, 3.911, 9.549], [10.245, 7.582, 7.234], [2.802, 9.444, 10.06], [2.094, 0.388, 10.675], [6.762, 8.245, 5.206], [7.498, 1.3, 7.853], [9.966, 0.599, 10.619], [8.402, 5.485, 7.368], [0.794, 0.672, 12.915], [0.429, 5.288, 7.94], [9.89, 0.192, 12.204], [3.124, 0.401, 6.627], [3.268, 7.054, 7.364], [8.704, 8.159, 13.158], [2.11, 3.793, 10.951], [9.198, 4.582, 11.805], [9.973, 4.476, 5.649], [5.568, 6.508, 10.883], [4.48, 6.185, 12.006], [5.882, 6.712, 7.193], [6.021, 9.739, 13.844], [6.886, 5.561, 10.719], [7.01, 10.146, 9.994], [1.796, 0.036, 7.496], [5.55, 1.588, 6.076], [4.544, 6.226, 7.951], [8.4, 6.99, 12.133], [3.195, 3.532, 8.043], [9.217, 6.376, 9.622], [9.724, 4.434, 13.39], [-0.188, 3.0, 13.926], [8.875, 0.764, 13.325], [1.057, 1.199, 8.391], [6.973, 10.341, 8.402], [4.412, 6.795, 5.066], [4.245, 4.676, 7.569], [9.366, 8.758, 5.214], [4.045, 2.17, 8.152], [5.955, 0.304, 15.11], [7.913, 9.271, 5.795], [8.308, 4.665, 5.971], [7.144, 5.593, 5.167], [2.264, 9.379, 8.542], [2.937, 2.92, 12.056], [2.872, 6.86, 5.787], [5.365, 10.351, 8.044], [4.739, 6.518, 9.492], [7.734, 9.245, 7.444], [2.398, 8.069, 10.662], [6.051, 6.814, 5.581], [0.845, 2.781, 10.566], [7.751, 3.126, 5.945], [5.803, 9.592, 10.951], [7.419, 8.936, 13.759], [4.336, 9.846, 10.35], [5.82, 10.383, 12.376], [1.903, 3.441, 7.031], [7.073, 6.929, 15.473], [0.908, 4.65, 6.508], [1.752, 5.273, 11.386], [4.257, 4.466, 15.338], [0.64, 10.018, 6.525], [0.274, 8.526, 6.034], [4.538, 0.976, 7.194], [0.806, 1.288, 9.992], [1.712, 7.989, 5.396], [9.722, 9.092, 12.309], [0.481, 5.397, 13.632], [1.703, 5.367, 20.841], [9.599, 1.925, 18.422], [9.676, 1.872, 20.634], [7.762, 8.923, 17.139], [1.704, 8.868, 20.844], [4.431, 1.77, 18.518], [4.016, 5.384, 18.634], [4.814, 8.648, 14.204], [9.212, 5.363, 18.534], [0.189, 7.013, 19.055], [3.17, 8.866, 22.241], [5.834, 0.123, 21.139], [6.949, 1.874, 20.842], [4.422, 5.372, 20.657], [5.834, 7.121, 21.14], [0.584, 1.896, 16.852], [4.465, 0.12, 22.614], [3.122, 3.346, 18.703], [7.28, 3.623, 22.658], [9.258, 8.913, 18.6], [4.373, 5.942, 14.743], [2.981, 7.319, 18.756], [6.947, 8.873, 20.844], [1.984, 7.87, 13.176], [3.17, 1.866, 22.241], [8.426, 1.872, 22.222], [9.719, 7.122, 22.589], [7.278, 0.124, 22.657], [9.675, 5.371, 20.634], [3.168, 5.366, 22.239], [4.421, 8.872, 20.658], [8.223, 7.165, 18.865], [1.64, 0.097, 17.367], [2.022, 7.116, 22.658], [8.338, 0.319, 18.726], [2.022, 3.617, 22.657], [4.465, 7.118, 22.615], [0.59, 0.117, 21.122], [5.053, 3.22, 14.666], [1.39, 7.185, 17.451], [0.59, 3.616, 21.12], [6.024, 2.112, 17.197], [2.021, 0.116, 22.662], [2.649, 9.104, 14.69], [8.426, 5.37, 22.222], [1.892, 3.454, 17.176], [5.565, 3.744, 19.093], [9.72, 3.618, 22.59], [8.729, 1.25, 16.325], [9.717, 0.121, 22.59], [4.465, 3.62, 22.616], [5.511, 6.99, 19.004], [4.422, 1.873, 20.658], [5.663, -0.023, 18.711], [4.935, 4.667, 16.89], [4.265, 8.822, 18.438], [2.986, 9.138, 16.726], [1.704, 1.865, 20.844], [10.135, 1.301, 14.804], [0.589, 7.118, 21.12], [8.425, 8.871, 22.222], [7.117, 0.314, 17.078], [6.948, 5.372, 20.843], [9.974, 6.011, 16.744], [0.285, 3.696, 18.796], [7.28, 7.121, 22.656], [5.834, 3.622, 21.14], [9.675, 8.871, 20.634], [3.331, 1.589, 16.686], [0.399, 0.316, 19.001], [5.213, 7.991, 16.804], [6.095, 8.036, 11.145], [7.471, 5.353, 17.316], [2.743, 6.72, 11.807], [1.171, -0.112, 15.278], [2.244, 5.375, 17.564], [0.316, 8.971, 17.352], [8.619, 6.118, 15.498], [2.481, 1.273, 12.504], [6.839, 7.203, 17.52], [3.439, 0.519, 13.89], [6.595, 3.807, 17.638], [0.741, 6.97, 14.108], [8.234, 3.386, 18.399], [9.538, 7.522, 14.426], [5.403, 7.238, 15.187], [2.718, 3.948, 15.462], [8.53, 4.801, 14.403], [3.129, 0.117, 18.785], [4.457, 1.589, 15.113], [1.66, 7.428, 15.491]]}, "run_times": ["melt and quench of 2 cells with the learned potential PET-MAD, 64 runs (164 atoms): 2,013 to 5,082 s each on 4 vCPUs (AMD EPYC, Intel Xeon).", "r²SCAN relaxation, 128 runs (164 atoms): 107 to 628 s each on 16 vCPUs (AMD EPYC, Intel Xeon).", "HSE06 single point, 4 runs (164 atoms): 346 to 918 s each on 16 vCPUs (AMD EPYC, Intel Xeon)."]}